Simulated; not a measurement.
{"formula": "ZnS", "space_group": "P6_3mc", "property": "dielectric response", "method": {"name": "r²SCAN perturbation theory, at 0 K", "program": "dft", "known_error": "In our tests against measurements, in r²SCAN, electronic permittivities of main-group and closed-shell compounds were typically 4% too high (65 crystals), and static ones under 20 were 4% off (85, mostly measured at room temperature)."}, "notes": ["The indices and the reflectance, at normal incidence, hold well below the gap and above the vibrations, and the polarisability is by Clausius and Mossotti's relation. A single permittivity is a mean over directions, and the single index and the reflectance follow from the mean electronic permittivity. The principal indices are listed lowest first, and the birefringence is their spread.", "Tensors have x along a and y in the plane of a and b, and a Born tensor is that of the atom at its site's listed position, with a row for each direction of the field. An element's sites are numbered in the structure's order.", "The listed frequencies are harmonic, at Γ and transverse, with each degenerate set given once. Stability away from Γ wasn't calculated.", "The static permittivity is for a cell that keeps its shape, so it leaves out any part from a piezoelectric strain.", "The remaining notes are on the crystal's structure and ground state.", "The gap in r²SCAN is typically 20 to 30% too narrow, by our tests."], "caution": "Some of these results are doubtful; see the notes after them.", "values": {"static_permittivity": 8.51, "electronic_permittivity": 5.43, "ionic_permittivity": 3.09, "refractive_index": 2.33, "principal_refractive_indices": [2.329, 2.329, 2.331], "birefringence": 0.002, "reflectance_below_the_gap": 0.159, "electronic_polarisability_Å3_per_formula_unit": 5.57, "static_permittivity_tensor": [[8.5, 0, 0], [0, 8.5, 0], [0, 0, 8.55]], "electronic_permittivity_tensor": [[5.42, 0, 0], [0, 5.42, 0], [0, 0, 5.43]], "born_charges_e": [{"site": "Zn1", "mean": 1.99}, {"site": "Zn2", "mean": 1.98, "tensor": [[1.95, 0, 0], [0, 1.95, 0], [0, 0, 2.02]]}, {"site": "Zn3", "mean": 1.99}, {"site": "Zn4", "mean": 1.98, "tensor": [[1.97, 0, 0], [0, 1.97, 0], [0, 0, 1.99]]}, {"site": "Zn5", "mean": 1.99}, {"site": "Zn6", "mean": 1.99}, {"site": "Zn7", "mean": 1.99}, {"site": "Zn8", "mean": 1.99}, {"site": "S1", "mean": -1.98, "tensor": [[-1.97, 0, 0], [0, -1.97, 0], [0, 0, -2.01]]}, {"site": "S2", "mean": -1.98}, {"site": "S3", "mean": -1.99}, {"site": "S4", "mean": -1.98, "tensor": [[-1.97, 0, 0], [0, -1.97, 0], [0, 0, -2.01]]}, {"site": "S5", "mean": -1.99}, {"site": "S6", "mean": -1.99}, {"site": "S7", "mean": -1.99}, {"site": "S8", "mean": -1.99}], "infrared_active_frequencies_cm-1": [34, 34, 57, 58, 69, 69, 72, 77, 78, 142, 142, 183, 183, 196, 273, 273, 275, 276, 280, 281, 285, 286, 288, 338, 338, 338, 339, 340, 341, 342], "permittivity_that_each_adds": [0.0, 0.0, 0.0, 0.0, 0.0, 0.0, 0.0, 0.0, 0.0, 0.0, 0.0, 0.0, 0.0, 0.0, 1.04, 2.03, 0.02, 0.0, 0.0, 0.0, 0.0, 0.0, 0.0, 0.0, 0.0, 0.0, 0.0, 0.0, 0.0, 0.0], "other_optical_frequencies_cm-1": [18, 18, 39, 40, 47, 48, 64, 65, 71, 71, 112, 112, 165, 166, 193, 193, 274, 274, 277, 278, 282, 284, 287, 288, 338, 338, 338, 339, 340, 341, 342, 342], "highest_polar_longitudinal_frequency_cm-1": 343}, "measured": ["Measured on ZnS (phase not stated): electronic permittivity 5.", "Measured on ZnS (cubic, F-43m): electronic permittivity 5.13.", "Measured on ZnS (zincblende, F-43m): electronic permittivity 5.07.", "Measured on ZnS (F-43m): highest zone-centre phonon 277 cm⁻¹ (Raman scattering at room temperature).", "Measured on ZnS (F-43m): highest zone-centre phonon 277.5 cm⁻¹ (16 K, Raman scattering).", "Measured on ZnS (phase not stated): refractive index 2.356 (298 K).", "Measured on ZnS (phase not stated): refractive index 2.368 (single crystal, at 589.3 nm, 300 K).", "Measured on ZnS (phase not stated): refractive index 2.36 (at 600 nm).", "Measured on ZnS (wurtzite, P63mc): size of the birefringence 0.02.", "Measured on ZnS (wurtzite, P63mc): size of the birefringence 0.004 (single crystal, at 1400 nm).", "Measured on ZnS (F-43m): static permittivity 8.9 (300 K, oscillator fit to infrared reflectivity).", "Measured on ZnS (β, F-43m): static permittivity 8.3.", "Measured on ZnS (phase not stated): static permittivity 8.32 (298 K, eps11, clamped, at 10 kHz).", "Measured on ZnS (phase not stated): zone-centre LO phonon 10.47 THz.", "Measured on ZnS (zincblende, F-43m): zone-centre LO phonon 350 cm⁻¹.", "Measured on ZnS (zincblende, F-43m): zone-centre LO phonon 352 cm⁻¹ (298 K)."], "structure": {"cell": {"a": 3.811, "c": 49.799}, "sites": [["Zn", "2a", 0, 0, 0], ["Zn", "2a", 0, 0, 0.1252], ["Zn", "2a", 0, 0, 0.3126], ["Zn", "2b", "1/3", "2/3", 0.0626], ["Zn", "2b", "1/3", "2/3", 0.2501], ["Zn", "2b", "1/3", "2/3", 0.4375], ["Zn", "2b", "1/3", "2/3", 0.6876], ["Zn", "2b", "1/3", "2/3", 0.875], ["S", "2a", 0, 0, 0.0469], ["S", "2a", 0, 0, 0.172], ["S", "2a", 0, 0, 0.3594], ["S", "2b", "1/3", "2/3", 0.1095], ["S", "2b", "1/3", "2/3", 0.297], ["S", "2b", "1/3", "2/3", 0.4844], ["S", "2b", "1/3", "2/3", 0.7345], ["S", "2b", "1/3", "2/3", 0.9219]], "relaxed_in": "r²SCAN", "starting_structure": "a measured one from the Crystallography Open Database"}, "ground_state": {"method": "r²SCAN", "program": "dft", "energy_above_hull_meV_per_atom": 0, "magnetic_order": "none"}, "notes_on_the_results": {"notes": ["The k-mesh may be coarse for the vibrations. It wasn't refined further, since a small error in their forces would change the static permittivity by under 4%.", "Of the 3.09 that the ions add to the mean permittivity, 2.03 comes from the vibration at 273 cm⁻¹ (kinetic energy 67% S and 33% Zn) and 1.04 from that at 273 cm⁻¹ (67% S and 33% Zn). The polar vibrations' mean frequency, weighted by what each adds and taken over inverse squares, is 273 cm⁻¹.", "The lowest optical vibration's kinetic energy is 68% Zn and 32% S, and the highest one's 69% S and 31% Zn.", "The lowest frequency is too near zero to tell whether the crystal would distort, since for such a vibration a real one under 20 cm⁻¹ can't be told from an imaginary one."]}, "run_times": {"this_property": ["r²SCAN DFPT Γ-point phonons, permittivity and Born charges with their ground state (32 atoms, 49 k-points, 49-point k-mesh for the density and further k-points of its own for the field's response): 5.9 min on 16 vCPUs (AMD EPYC)."]}}